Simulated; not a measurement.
{"formula": "CaMg2Zn", "space_group": "Cmcm", "property": "plasma frequency and Fermi velocity", "method": {"name": "r²SCAN", "program": "The DFT code and BoltzTraP2 26.3.1", "known_error": "In our tests on 28 metals, its plasma frequencies missed the measured ones by 13% in the median and were mostly too high, most of all in the magnets Fe and FeSn, at 1.7 and 2.6 times the measured."}, "notes": ["BoltzTraP2 interpolated the bands from 1265 irreducible k-points. The sums over the Fermi surface are at 300 K, without spin–orbit coupling. The plasma frequency is Drude's, unscreened. All electrons are taken to have one mean free path λ, which isn't calculated. Correlations that make electrons heavier are left out."], "values": {"plasma_frequency_eV": 5.03, "rms_fermi_velocity_1e5_m_per_s": 6.82, "resistivity_times_mean_free_path_1e-16_ohm_m2": 14.5, "lowest_plasma_frequency_eV": 4.4, "highest_plasma_frequency_eV": 5.51, "resistivity_times_mean_free_path_along_best_axis_1e-16_ohm_m2": 12.7, "resistivity_times_mean_free_path_along_worst_axis_1e-16_ohm_m2": 17.1}, "structure": {"cell": {"a": 4.239, "b": 10.995, "c": 8.296}, "sites": [["Ca", "4c", 0, 0.0558, 0.25], ["Mg", "8f", 0, 0.3495, 0.0556], ["Zn", "4c", 0, 0.767, 0.25]], "relaxed_in": "r²SCAN", "starting_structure": "a calculated one from the Open Quantum Materials Database"}, "ground_state": {"method": "r²SCAN", "program": "dft", "energy_above_hull_meV_per_atom": 0, "magnetic_order": "none"}, "notes_on_the_results": {"notes": ["The plasma frequency is 5.51 eV along a, 5.11 along c and 4.40 along b, with a root mean square of 5.03. On their own k-mesh, these sums have 0.50 states per eV and atom at the Fermi level.", "The resistivity times λ is 12.7 × 10⁻¹⁶ Ω m² along a, 14.2 along c and 17.1 along b, with a harmonic mean of 14.5."]}, "run_times": {"this_property": ["r²SCAN single point with band energies (8 atoms, 240 k-points, bands at 88 k-points): 16 s on 4 vCPUs (AMD EPYC).", "r²SCAN single point with band energies, 6 runs (8 atoms, 240 k-points): from 9 s (bands at 320 k-points) to 12 s (bands at 1,265 k-points) on 16 vCPUs (AMD EPYC), summing to 62 s.", "BoltzTraP2, band interpolation and Boltzmann transport, 4 runs (8 atoms, 5 bands): from 9 s (88 irreducible k-points) to 18 s (1,265 irreducible k-points) on 4 vCPUs (AMD EPYC), summing to 50 s.", "Together these used 21 vCPU-minutes."]}}